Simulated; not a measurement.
{"formula": "PbSe", "space_group": "Fm-3m", "property": "the elastic constants, and the bulk, shear and Young's moduli", "method": {"name": "small strains, starting from the crystal as relaxed in rev-vdW-DF2", "program": "VASP 6.6.1", "run_in": "rev-vdW-DF2", "as_run": ["VASP strained the relaxed crystal, in rev-vdW-DF2."], "in_general": "The cell is strained slightly along each independent direction, its atoms are relaxed, and the elastic constants are read from the stresses, in the ground state's own method and magnetic order. The moduli are Hill's means for a dense polycrystal at 0 K. They say how a perfect crystal gives at first, and nothing of when it yields or breaks. Our DFT code, VASP or ABINIT gives the forces and stresses, and our own scripts fit the constants to them. Outside our DFT code they also relax the atoms, and they correct VASP's stress for its cutoff."}, "notes": ["VASP strained the relaxed crystal, in rev-vdW-DF2."], "caution": "Some of these results are doubtful; see the notes after them.", "structure": {"cell": {"a": 6.165}, "sites": [["Pb", "4a", 0, 0, 0], ["Se", "4b", 0.5, 0.5, 0.5]], "relaxed_in": "rev-vdW-DF2", "starting_structure": "a measured one from the Crystallography Open Database"}, "values": {"bulk_modulus_in_GPa": 51, "shear_modulus_in_GPa": 29, "Young's_modulus_in_GPa": 73}, "notes_on_the_results": {"notes": ["Elastic constants in GPa (atoms relaxed under strains of about 1%): C₁₁ = 131, C₁₂ = 10.7, C₄₄ = 16.7.", "A polycrystal, by Hill's mean: bulk modulus 50.8 GPa, shear modulus 28.7 GPa, Young's modulus 72.6 GPa, Poisson's ratio 0.26. The crystal is so anisotropic that the mean is only a rough guide, since Reuss's and Voigt's bounds put the shear modulus between 23.4 and 34.1 GPa."]}, "run_times": {"this_calculation": ["The learned potential PET-OMat, finite-difference Hessian to precondition DFT's relaxation, 2 runs (2 atoms): 1 s each on 4 vCPUs (AMD EPYC).", "VASP, rev-vdW-DF2 relaxation in a fixed cell for the elastic constants, 2 runs (2 atoms, 1,024 k-points, 1 step): 26 to 41 s each on 16 vCPUs (AMD EPYC).", "Together these used 18 vCPU-minutes."]}}